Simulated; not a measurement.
{"formula": "Cs4MnBr6", "space_group": "R-3c", "property": "Bader charges", "method": {"name": "r²SCAN+U+rVV10 (U = 1.7 eV on Mn), with Bader's analysis of the density", "program": "our DFT code", "known_error": "In our tests on over 100 crystals, our DFT code's and VASP's mean charges of an element differed by 0.01 e in the median, and by about 0.3 e at most, in perchlorates, where our DFT code's match a calculation with all the electrons."}, "notes": ["A Bader charge is not an oxidation state: in a salt it's usually smaller, and in an alloy it also counts how the atoms share the space.", "Our own script averages the atoms' charges, and gives any maximum of the density on a bond between two like atoms of a non-metal or metalloid to those atoms.", "The remaining notes are on the crystal's structure and ground state.", "In our tests on five chlorides and bromides, the gap in r²SCAN with a U was up to 1.5 eV too narrow.", "r²SCAN+U+rVV10 can choose the wrong magnetic order, or give one to a crystal that really has none."], "caution": "The crystal's structure or ground state is in some doubt; see the notes after the results.", "values": {"mean_charges_e": {"Cs": 0.84, "Mn": 1.36, "Br": -0.79}, "mean_basin_volumes_Å3": {"Cs": 38.7, "Mn": 12.8, "Br": 40.7}}, "structure": {"cell": {"a": 13.271, "c": 17.061}, "sites": [["Cs", "6a", 0, 0, 0.25], ["Cs", "18e", 0.3659, 0, 0.25], ["Mn", "6b", 0, 0, 0], ["Br", "36f", 0.0213, 0.1789, 0.4073]], "relaxed_in": "r²SCAN+U+rVV10 (U = 1.7 eV on Mn)", "starting_structure": "a guess, made by putting other elements into another crystal's structure, and relaxing or resizing it with learned potentials"}, "ground_state": {"method": "r²SCAN+U+rVV10", "program": "our DFT code", "energy_above_hull_meV_per_atom": 21, "magnetic_order": "antiferromagnetic", "kind_of_order_is_decided_in_this_method": false}, "notes_on_the_results": {"notes": ["The basins leave out 5% of the cell, where the density is under 0.001 electrons per bohr³.", "The remaining notes are on the crystal's structure and ground state.", "The magnetic order is undecided, since the lowest states are too close to rank with confidence. The spins lie 8.2 Å or more apart and hardly couple, so they would be paramagnetic at all but the lowest temperatures.", "The gap depends on the order: in r²SCAN+U+rVV10 and on the same k-points, another state, with a net moment of 5.0 μB per formula unit, has a gap that is 0.17 eV narrower."]}, "run_times": {"this_property": ["Our DFT code, r²SCAN+U+rVV10 single point with Bader charges (22 atoms, 54 k-points, spin-polarised): 70 s on 16 vCPUs (Intel Xeon)."]}}